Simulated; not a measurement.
{"material": "amorphous SiO₂/largely crystalline HfO₂ with an oxide layer of 75% Al and 25% Ba", "family": "dipole layers between amorphous silica and largely crystalline hafnia", "design": {"dopant": "Ba", "codopant": "Al", "share": 75}, "added_cations_1e14_per_cm2": {"Al": 5.44, "Ba": 1.81}, "method": "Learned potentials made this structure. NEP89 quenched the two films, and PET-MAD relaxed them, and then, with every mass set to 25 u, melted the middle of the stack at 5000 K, held it at 3200 K for 4.5 ps, cooled it to 1400 K in 9 ps and then to 100 K, and relaxed it. r²SCAN at 500 eV (PAW, Γ point, dipole correction) then relaxed it for up to 12 steps, towards 0.12 eV/Å. Atoms tagged 0 stayed where the potentials put them, and those tagged 2 moved as one body. The undoped stacks' and crystalline oxides' values were calculated beforehand in the DFT code, with the same PAW files. A threshold shift is the vacuum step of a blank, which is the same stack with a layer of HfO₂, less this stack's.", "check_against_measurements": "This method missed its check: for six elements, differences between mean shifts were 0.32 V off, where 0.25 was allowed and predicting no change gives 0.44. That supports a large change's direction, and not its size. The other quantities are unchecked. Measured with Al alone, in other stacks: +40 mV for each 10¹⁴/cm² (Suarez-Segovia et al., IEEE Electron Device Letters), and +0.12 V for 0.56 nm of its oxide (Zheng et al., IEEE Transactions on Electron Devices, 2022). No measured shift was compared for Ba.", "limits": "There is no silicon channel, gate metal or fixed charge, and the layer was put at the interface by hand. The potentials have no explicit long-range electrostatics. PET-MAD's energies favour large dipoles more than r²SCAN's do, so it probably exaggerates differences between layers. The slab's free faces can set its gap. The melt's height is fixed by an assumed volume for each oxide, which the added thickness mostly repeats.", "note": "This is one small glass. Its step scatters from glass to glass by 0.6 to 1.2 V, depending on the layer, so only the mean of many is a prediction. A state's shares are as the DFT code divides it among the atoms, and another division would give other shares.", "zero_of_the_shifts": "The blank only adds HfO₂ to HfO₂, which should shift nothing, yet its vacuum step lies 0.26 ± 0.05 V from that of the stack with no layer, for an unknown cause. So the zero of these shifts is unsure by about that much, and those from the blank were mostly more negative than the measured ones.", "threshold_shift_of_all_cells_V": {"mean": -0.43, "standard_error": 0.08, "cells": 127, "mean_from_the_stack_with_no_layer": -0.165}, "r2SCAN": {"vacuum_step_hafnia_less_silica_eV": -0.572, "slab_gap_eV": 4.481, "highest_filled_state_shares": {"O": 0.95, "Si": 0.0, "Hf": 0.05, "Ba": 0.0, "Al": 0.0}, "lowest_empty_state_shares": {"O": 0.61, "Si": 0.22, "Hf": 0.1, "Ba": 0.04, "Al": 0.04}, "threshold_shift_V": -0.394, "largest_force_left_eV_per_angstrom": 0.088, "dopants": {"Al": {"effective_coordination_number": 4.08, "oxygen_bond_angstrom": 1.779, "share_of_its_oxygens_on_Si": 0.46, "share_of_its_oxygens_on_Hf": 0.62}, "Ba": {"effective_coordination_number": 5.37, "oxygen_bond_angstrom": 2.76, "share_of_its_oxygens_on_Si": 0.73, "share_of_its_oxygens_on_Hf": 0.27}}, "Si_O_Si_bridges": 42, "oxygens_on_one_Si": 12, "O_O_bonds": 0}, "HSE06_on_that_structure": {"vacuum_step_hafnia_less_silica_eV": -0.659, "slab_gap_eV": 5.49}, "structure_from_the_learned_potentials": {"cell_angstrom": [10.5, 10.5, 29.0], "elements": "O Si Si Si O O O Si O O O O O O O Si O O Si Si O O Si O O Si O O Si O Si O Si O Si O O O Si O O O O O Si Si O O O Si O O O O Si O O Si O O O O O Si O Si O Si Si Si O O O O Hf O O O Hf Hf O Hf O Hf Hf O O Hf O O O O Hf O O O O Hf Hf O O O Hf O O Hf O O O O Hf O Hf Hf O O Hf Hf Hf O O O O O O O O O Hf O O Hf Hf Hf Hf O O O O Hf O O O O Ba O Al O O Al O Al O Al O Al Ba O O O Al O O", "tags": "0001010110010101001110110111000101111000000100001001010101111010110001011212121111122222121211121222222211212221121212112122121111212212112221111111111111111111111", "positions_angstrom": [[7.743, 0.365, 5.712], [9.655, 6.299, 8.331], [7.18, 1.645, 6.588], [8.578, 6.265, 11.274], [1.966, 5.513, 5.915], [2.976, 3.996, 9.926], [10.245, 7.582, 7.546], [2.725, 9.628, 10.375], [2.399, 0.665, 10.826], [6.762, 8.245, 5.518], [7.498, 1.3, 8.166], [10.259, 0.739, 11.038], [8.402, 5.485, 7.681], [5.39, 10.497, 12.43], [0.429, 5.288, 8.253], [10.115, 0.762, 12.662], [3.124, 0.401, 6.939], [3.268, 7.054, 7.677], [1.088, 8.6, 12.725], [2.249, 3.765, 11.358], [7.108, 5.656, 10.934], [9.973, 4.476, 5.961], [5.611, 6.318, 11.239], [5.816, 7.878, 11.777], [5.882, 6.712, 7.506], [0.33, 5.611, 12.858], [8.323, 7.396, 12.405], [6.911, 9.906, 10.29], [1.796, 0.036, 7.809], [5.55, 1.588, 6.388], [4.544, 6.226, 8.264], [1.835, 8.688, 11.304], [3.195, 3.532, 8.355], [9.286, 6.688, 9.875], [7.942, 7.799, 13.932], [1.906, 2.862, 15.56], [6.913, 6.724, 14.63], [1.057, 1.199, 8.703], [6.973, 10.341, 8.714], [4.412, 6.795, 5.379], [4.245, 4.676, 7.881], [9.366, 8.758, 5.527], [4.045, 2.17, 8.464], [5.003, 5.446, 12.412], [7.913, 9.271, 6.107], [8.308, 4.665, 6.284], [7.144, 5.593, 5.48], [2.264, 9.379, 8.854], [1.64, 5.088, 12.078], [2.872, 6.86, 6.099], [5.365, 10.351, 8.356], [4.778, 6.412, 9.848], [7.734, 9.245, 7.756], [4.276, 9.331, 10.446], [6.051, 6.814, 5.894], [0.96, 2.904, 10.846], [7.751, 3.126, 6.258], [5.654, 9.416, 11.256], [10.437, 9.704, 13.034], [2.184, 8.626, 13.884], [0.359, 7.192, 12.635], [1.903, 3.441, 7.343], [9.446, 5.111, 12.081], [0.908, 4.65, 6.82], [0.283, 5.348, 14.439], [5.009, 0.203, 14.014], [0.64, 10.018, 6.838], [0.274, 8.526, 6.347], [4.538, 0.976, 7.506], [1.032, 1.399, 10.305], [1.712, 7.989, 5.709], [8.608, 1.249, 12.978], [6.047, 6.118, 17.542], [2.239, 5.723, 21.8], [9.978, 2.054, 19.46], [10.212, 2.228, 21.593], [5.974, 9.52, 17.859], [2.24, 9.224, 21.803], [5.084, 2.424, 19.413], [5.307, 5.812, 19.304], [6.69, 4.182, 15.774], [10.227, 5.7, 19.434], [3.252, 1.784, 18.732], [3.706, 9.222, 23.2], [6.37, 0.48, 22.098], [7.485, 2.231, 21.801], [4.957, 5.729, 21.616], [6.37, 7.478, 22.099], [0.911, 1.93, 17.858], [5.0, 0.476, 23.573], [0.435, 7.362, 16.724], [7.816, 3.98, 23.617], [9.806, 8.991, 19.521], [6.198, 4.031, 20.0], [1.026, 3.716, 19.907], [7.482, 9.229, 21.804], [1.387, 5.518, 18.119], [3.705, 2.222, 23.2], [8.962, 2.228, 23.181], [10.255, 7.478, 23.548], [7.814, 0.481, 23.616], [10.211, 5.727, 21.593], [3.704, 5.723, 23.198], [4.957, 9.228, 21.617], [8.982, 7.186, 19.383], [0.179, 1.815, 15.84], [2.557, 7.472, 23.617], [8.755, 0.352, 19.837], [2.558, 3.973, 23.616], [5.001, 7.474, 23.574], [1.126, 0.473, 22.081], [7.373, 9.267, 13.935], [2.117, 7.748, 18.08], [1.126, 3.973, 22.078], [3.968, 4.206, 18.773], [2.557, 0.472, 23.621], [7.368, 0.344, 18.309], [8.962, 5.727, 23.181], [2.163, 3.637, 18.234], [3.819, 7.166, 19.032], [10.256, 3.974, 23.549], [8.73, 5.56, 16.676], [10.253, 0.478, 23.549], [5.001, 3.976, 23.575], [6.176, 7.511, 20.034], [4.958, 2.23, 21.618], [5.942, 0.512, 19.931], [8.738, 9.348, 17.706], [4.927, 9.024, 19.412], [3.078, 9.582, 18.877], [2.24, 2.222, 21.803], [10.162, 9.215, 16.298], [1.125, 7.474, 22.079], [8.961, 9.227, 23.181], [8.072, 3.477, 17.098], [7.484, 5.728, 21.802], [0.925, 7.516, 19.919], [9.145, 3.974, 18.907], [7.816, 7.477, 23.615], [6.37, 3.978, 22.099], [10.211, 9.228, 21.593], [4.631, 9.343, 14.778], [0.9, 0.607, 20.026], [0.669, 1.65, 13.593], [6.939, 3.638, 13.318], [6.246, 1.136, 14.557], [7.833, 0.377, 14.289], [9.236, 3.113, 15.55], [9.193, 0.296, 15.399], [10.026, 6.265, 15.716], [9.25, 7.742, 14.948], [2.838, 9.618, 15.209], [0.751, 9.482, 18.104], [2.382, 2.214, 13.956], [3.032, 3.025, 12.56], [7.042, 5.87, 16.171], [4.137, 6.827, 14.403], [6.461, 2.204, 17.939], [3.493, 0.865, 14.275], [1.297, 10.444, 15.804], [1.992, 0.449, 18.646], [2.949, 8.294, 16.414], [8.936, 1.669, 17.666]]}, "structure_after_r2SCAN": {"cell_angstrom": [10.5, 10.5, 29.0], "elements": "O Si Si Si O O O Si O O O O O O O Si O O Si Si O O Si O O Si O O Si O Si O Si O Si O O O Si O O O O O Si Si O O O Si O O O O Si O O Si O O O O O Si O Si O Si Si Si O O O O Hf O O O Hf Hf O Hf O Hf Hf O O Hf O O O O Hf O O O O Hf Hf O O O Hf O O Hf O O O O Hf O Hf Hf O O Hf Hf Hf O O O O O O O O O Hf O O Hf Hf Hf Hf O O O O Hf O O O O Ba O Al O O Al O Al O Al O Al Ba O O O Al O O", "tags": "0001010110010101001110110111000101111000000100001001010101111010110001011212121111122222121211121222222211212221121212112122121111212212112221111111111111111111111", "positions_angstrom": [[7.743, 0.365, 5.712], [9.655, 6.299, 8.331], [7.18, 1.645, 6.588], [8.567, 6.128, 11.179], [1.966, 5.513, 5.915], [2.999, 3.918, 9.939], [10.245, 7.582, 7.546], [2.737, 9.538, 10.372], [2.391, 0.56, 10.859], [6.762, 8.245, 5.518], [7.498, 1.3, 8.166], [10.263, 0.641, 11.002], [8.402, 5.485, 7.681], [5.444, 10.372, 12.428], [0.429, 5.288, 8.253], [10.143, 0.565, 12.625], [3.124, 0.401, 6.939], [3.268, 7.054, 7.677], [1.121, 8.389, 12.621], [2.288, 3.66, 11.371], [7.11, 5.555, 10.765], [9.973, 4.476, 5.961], [5.639, 6.212, 11.177], [5.858, 7.767, 11.717], [5.882, 6.712, 7.506], [0.314, 5.43, 12.721], [8.308, 7.197, 12.343], [6.915, 9.868, 10.274], [1.796, 0.036, 7.809], [5.55, 1.588, 6.388], [4.544, 6.226, 8.264], [1.842, 8.51, 11.195], [3.195, 3.532, 8.355], [9.298, 6.696, 9.855], [7.926, 7.521, 13.878], [1.928, 2.632, 15.641], [6.924, 6.397, 14.513], [1.057, 1.199, 8.703], [6.973, 10.341, 8.714], [4.412, 6.795, 5.379], [4.245, 4.676, 7.881], [9.366, 8.758, 5.527], [4.045, 2.17, 8.464], [5.06, 5.279, 12.312], [7.913, 9.271, 6.107], [8.308, 4.665, 6.284], [7.144, 5.593, 5.48], [2.264, 9.379, 8.854], [1.688, 5.022, 11.995], [2.872, 6.86, 6.099], [5.365, 10.351, 8.356], [4.742, 6.386, 9.839], [7.734, 9.245, 7.756], [4.289, 9.255, 10.439], [6.051, 6.814, 5.894], [0.987, 2.809, 10.881], [7.751, 3.126, 6.258], [5.678, 9.31, 11.235], [10.492, 9.508, 12.935], [2.243, 8.383, 13.746], [0.325, 7.017, 12.573], [1.903, 3.441, 7.343], [9.46, 4.938, 11.889], [0.908, 4.65, 6.82], [0.209, 5.017, 14.262], [5.036, 0.025, 14.016], [0.64, 10.018, 6.838], [0.274, 8.526, 6.347], [4.538, 0.976, 7.506], [1.046, 1.318, 10.314], [1.712, 7.989, 5.709], [8.619, 0.997, 12.937], [5.964, 5.724, 17.319], [2.286, 5.238, 21.567], [10.023, 1.623, 19.272], [10.259, 1.743, 21.36], [6.045, 9.037, 17.632], [2.287, 8.739, 21.57], [5.092, 1.954, 19.18], [5.302, 5.333, 19.099], [6.683, 3.818, 15.596], [10.289, 5.226, 19.202], [3.279, 1.316, 18.464], [3.752, 8.737, 22.967], [6.417, -0.006, 21.865], [7.532, 1.746, 21.568], [5.004, 5.244, 21.383], [6.417, 6.992, 21.866], [0.914, 1.471, 17.709], [5.047, -0.009, 23.34], [0.459, 6.939, 16.571], [7.863, 3.494, 23.384], [9.848, 8.535, 19.314], [6.225, 3.548, 19.756], [1.036, 3.268, 19.659], [7.529, 8.744, 21.57], [1.446, 5.061, 17.879], [3.752, 1.737, 22.967], [9.009, 1.742, 22.948], [10.302, 6.993, 23.315], [7.861, -0.005, 23.383], [10.258, 5.242, 21.36], [3.751, 5.238, 22.965], [5.004, 8.743, 21.384], [9.046, 6.73, 19.178], [0.121, 1.451, 15.767], [2.604, 6.987, 23.384], [8.787, -0.096, 19.618], [2.604, 3.488, 23.383], [5.048, 6.989, 23.341], [1.173, -0.012, 21.848], [7.357, 8.986, 13.926], [2.157, 7.297, 17.91], [1.172, 3.487, 21.846], [4.008, 3.719, 18.498], [2.604, -0.013, 23.388], [7.409, -0.111, 18.086], [9.009, 5.241, 22.948], [2.211, 3.169, 17.881], [3.836, 6.7, 18.852], [10.303, 3.489, 23.316], [8.71, 5.171, 16.533], [10.3, -0.008, 23.316], [5.048, 3.491, 23.342], [6.217, 7.02, 19.804], [5.005, 1.744, 21.384], [5.985, 0.033, 19.692], [8.809, 8.918, 17.492], [4.99, 8.547, 19.19], [3.134, 9.127, 18.707], [2.287, 1.736, 21.57], [10.248, 8.816, 16.127], [1.172, 6.989, 21.846], [9.008, 8.742, 22.948], [8.032, 3.063, 16.937], [7.531, 5.243, 21.569], [0.972, 7.048, 19.696], [9.147, 3.534, 18.695], [7.862, 6.992, 23.382], [6.417, 3.493, 21.866], [10.258, 8.742, 21.36], [4.637, 9.137, 14.713], [0.938, 0.131, 19.81], [0.7, 1.442, 13.572], [7.004, 3.353, 13.162], [6.313, 0.876, 14.591], [7.857, 0.088, 14.23], [9.207, 2.751, 15.379], [9.271, -0.08, 15.255], [9.996, 5.888, 15.587], [9.259, 7.398, 14.839], [2.87, 9.312, 15.122], [0.813, 9.037, 17.914], [2.397, 2.04, 13.984], [3.019, 2.938, 12.618], [7.035, 5.494, 16.022], [4.185, 6.524, 14.371], [6.478, 1.734, 17.709], [3.553, 0.73, 14.239], [1.36, 10.142, 15.692], [2.036, -0.018, 18.438], [2.949, 7.922, 16.243], [8.971, 1.259, 17.443]]}, "run_times": ["melt and quench of 2 cells with the learned potential PET-MAD, 64 runs (163 atoms): 2,420 to 5,878 s each on 4 vCPUs (AMD EPYC, Intel Xeon).", "r²SCAN relaxation, 127 runs (163 atoms): 106 to 1,000 s each on 16 vCPUs (AMD EPYC, Intel Xeon).", "HSE06 single point, 4 runs (163 atoms): 404 to 1,352 s each on 16 vCPUs (AMD EPYC, Intel Xeon)."]}